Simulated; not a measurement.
{"formula": "TiTa5Nb4", "space_group": "P4/mmm", "property": "relaxed structure and formation energy", "method": {"name": "r²SCAN", "program": "dft", "known_error": "On alloys and other crystals with few anions or none in our tests, it missed measured formation enthalpies by 0.05 eV per atom and volumes by 1.5% on average. Its competing phases and elements may have used any of our builds. Put on one zero, their energies agreed within 0.13 meV per atom in nine of ten, but about one magnetic run in fifty ended in another state."}, "notes": ["A learned potential took the relaxation's first steps, and DFT finished it. No distortion of lower symmetry was looked for, except any that an order of spins or orbitals brings, so the crystal may be unstable against one.", "The values with spin–orbit coupling rest on a further run, with no atom moved and the spins started along c. All the others leave it out.", "The hull is built from a list of measured and predicted phases of these elements, in the same method. Most of those were relaxed by a learned potential and then loosely by DFT, which in a few left the potential's cell as it was.", "In our tests the cohesive energies of 22 transition metals missed by 0.4 eV per atom on average, and a compound carries its elements' errors in proportion.", "The states at the Fermi level are averaged over about 0.1 eV.", "A label such as Ta1 counts that element's sites, in the structure's order.", "The formation energy is relative to ω-Ti (lower in r²SCAN than its usual form), bcc Ta and bcc Nb."], "caution": "Some of these results are doubtful; see the notes after them.", "structure": {"cell": {"a": 3.31, "c": 16.421}, "sites": [["Ti", "1a", 0, 0, 0], ["Ta", "1d", 0.5, 0.5, 0.5], ["Ta", "2h", 0.5, 0.5, 0.1008], ["Ta", "2h", 0.5, 0.5, 0.2984], ["Nb", "2g", 0, 0, 0.1986], ["Nb", "2g", 0, 0, 0.3998]], "relaxed_in": "r²SCAN", "before_relaxation": {"source": "a calculated one from the Alexandria database", "space_group": "P4/mmm", "cell": {"a": 3.319, "c": 16.424}, "sites": [["Ti", "1a", 0, 0, 0], ["Ta", "1d", 0.5, 0.5, 0.5], ["Ta", "2h", 0.5, 0.5, 0.0992], ["Ta", "2h", 0.5, 0.5, 0.2982], ["Nb", "2g", 0, 0, 0.1972], ["Nb", "2g", 0, 0, 0.3994]]}}, "values": {"formation_energy_eV_per_atom": 0.024, "energy_above_hull_meV_per_atom": 30, "cohesive_energy_eV_per_atom": 7.0, "band_gap_eV": 0.0, "states_at_fermi_level_per_eV_per_atom": 1.27, "unenhanced_sommerfeld_coefficient_mJ_per_K2_per_mol_of_atoms": 2.98, "density_g_per_cm3": 12.23, "volume_Å3_per_atom": 17.99, "magnetic_order": "antiferromagnetic", "kind_of_order_is_decided_in_this_method": true, "net_moment_μB_per_formula_unit": 0.0, "formation_energy_with_spin_orbit_eV_per_atom": 0.019, "band_gap_with_spin_orbit_eV": 0.0, "states_at_fermi_level_with_spin_orbit_per_eV_per_atom": 1.28, "dimensions_of_bonding": 3, "is_polar": false, "nearest_neighbours_Å": {"Ta–Nb": 2.84, "Ti–Ta": 2.87}, "neighbours": {"Ti": "8 Ta at 2.87 Å, 2 Nb at 3.26 Å and 4 Ti at 3.31 Å", "Ta1": "8 Nb at 2.86 Å and 6 Ta at 3.31 Å", "Ta2": "4 Nb at 2.84 Å, 4 Ti at 2.87 Å and 6 Ta (1 at 3.25 and 5 at 3.31 Å)", "Ta3": "8 Nb (4 at 2.86 and 4 at 2.87 Å) and 6 Ta (1 at 3.25 and 5 at 3.31 Å)", "Nb1": "8 Ta (4 at 2.84 and 4 at 2.86 Å), 1 Ti at 3.26 Å and 5 Nb (1 at 3.30 and 4 at 3.31 Å)", "Nb2": "8 Ta (4 at 2.86 and 4 at 2.87 Å) and 6 Nb (1 at 3.29, 1 at 3.30 and 4 at 3.31 Å)"}, "lowest_mixture_of_other_formulas": [{"formula": "Ta2Nb3", "space_group": "C2/m", "share_of_atoms": 0.667, "formation_energy_eV_per_atom": -0.005, "structure_is_by_analogy": true}, {"formula": "Ta", "space_group": "P-42_1m", "share_of_atoms": 0.233, "formation_energy_eV_per_atom": -0.01, "lies_below_the_elements_reference": true, "structure_is_from": "the Materials Project"}, {"formula": "Ti", "share_of_atoms": 0.1}], "energy_above_that_mixture_meV_per_atom": 30}, "notes_on_the_results": {"notes": ["Another structure of this formula, one from Alexandria in space group C2/m, lies 5 meV per atom below the crystal. That structure has a formation energy of 0.019 eV per atom and 18.0 Å³ per atom, and is listed with 10 atoms in its primitive cell. On its own mesh of k-points, that structure's gap is zero in r²SCAN.", "Only some starts reach its moments, and DFT often gives such a metal moments that the real one lacks, so this one's may not be real."]}, "run_times": {"relaxation_and_ground_state": ["The learned potential PET-MAD, first guess at the structure, which DFT may not use (10 atoms): 18 s on 4 vCPUs (AMD EPYC).", "r²SCAN single point, 17 runs (10 atoms): from 9 s (256 k-points, light settings) to 45 s (256 k-points, spin-polarised, light settings) on 4 vCPUs, summing to 5.4 min.", "r²SCAN single point, 7 runs (spin-polarised): from 9 s (20 atoms, 128 k-points, light settings) to 29 s (20 atoms, 256 k-points) on 16 vCPUs (AMD EPYC), summing to 2.5 min.", "r²SCAN relaxation, 5 runs (spin-polarised): from 16 s (10 atoms, 256 k-points, 4 steps) to 33 s (20 atoms, 128 k-points, 4 steps) on 16 vCPUs, summing to 1.9 min.", "r²SCAN single point with band energies (20 atoms, 256 k-points, bands at 85 k-points, spin-polarised): 57 s on 16 vCPUs (AMD EPYC).", "r²SCAN single point with density of states (20 atoms, 50 k-points, 400-point k-mesh for the density of states, spin-polarised): 34 s on 16 vCPUs (Intel Xeon).", "r²SCAN+SOC single point with density of states (20 atoms, 50 k-points, 400-point k-mesh for the density of states): 62 s on 16 vCPUs (AMD EPYC).", "Together these used 2.2 vCPU-hours."]}}